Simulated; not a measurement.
{"formula": "RbCu2VS4", "space_group": "Ama2", "property": "relaxed structure and ground state", "method": {"name": "LAK", "program": "VASP 6.6.1", "in_general": "The crystal is relaxed with density functional theory in VASP, a plane-wave PAW code, using LAK, a meta-GGA functional, with spin. DFT starts from a learned potential's guess (PET-MAD or PET-OMat) where that lies near the starting structure, and from the starting structure too where the guess goes far. A few collinear magnetic orders are tried wherever a moment survives, and the relaxation keeps the starting symmetry unless such an order lowers it. All this is at 0 K, for perfectly ordered crystals, without zero-point energy, spin–orbit coupling, a Hubbard U or long-range dispersion forces. VASP gives the energies, forces and stresses, and our own optimiser moves the atoms and the cell, with the stress corrected for the finite cutoff."}, "values": {"volume_Å3_per_atom": 23.6, "density_g_per_cm3": 3.45, "formation_energy_eV_per_atom": -1.012, "band_gap_eV": 1.32, "least_direct_gap_eV": 1.44, "magnetic_order": "none"}, "structure": {"cell": {"a": 7.513, "b": 18.38, "c": 5.469}, "sites": [["Rb", "4b", 0.25, 0.1819, 0], ["Cu", "4a", 0, 0, 0.2627], ["Cu", "4b", 0.25, 0.3937, 0.2442], ["V", "4b", 0.25, 0.3914, 0.7457], ["S", "4b", 0.25, 0.2964, 0.511], ["S", "4b", 0.25, 0.4915, 0.515], ["S", "8c", 0.011, 0.392, 0.9777]], "relaxed_in": "LAK", "starting_structure": "a measured one from the Crystallography Open Database", "before_relaxation": {"space_group": "Ama2", "cell": {"a": 7.382, "b": 18.187, "c": 5.413}, "sites": [["Rb", "4b", 0.25, 0.1822, 0], ["Cu", "4a", 0, 0, 0.2703], ["Cu", "4b", 0.25, 0.3943, 0.2479], ["V", "4b", 0.25, 0.3911, 0.7486], ["S", "4b", 0.25, 0.296, 0.5118], ["S", "4b", 0.25, 0.4924, 0.5159], ["S", "8c", 0.0076, 0.3908, 0.9807]]}}, "measured": ["Measured at an unlisted temperature: a = 7.382 Å, b = 18.187 Å and c = 5.413 Å (Tillinski et al., Acta Crystallographica C, 2001; COD 2011900). The relaxed volume is 3.9% larger. In the measured cell, the relaxed fractional coordinates put every atom within 0.04 Å of its measured place."], "notes_on_the_results": {"notes": ["Relaxed RbCu₂VS₄: space group Ama2, 16 atoms in the primitive cell, 23.60 Å³ per atom, 3.45 g/cm³", "Neighbours: Rb has 9 S at 3.40 to 3.78 Å [2 more S at 4.26 Å]. Cu1 and Cu2 have 4 S at 2.31 to 2.33 Å and 2 V at 2.73 to 2.74 Å [CuS₄ tetrahedron, angles 101 to 119°]. V has 4 S (1 at 2.17, 2 at 2.20 and 1 at 2.23 Å) and 4 Cu (1 at 2.73 and 3 at 2.74 Å) [VS₄ tetrahedron]. S1 has 1 V at 2.17 Å, 1 Cu at 2.31 Å (V–S–Cu 76°) and 4 Rb (1 at 3.40, 1 at 3.50 and 2 at 3.78 Å). S2 has 1 V at 2.23 Å, 3 Cu (2 at 2.32 and 1 at 2.33 Å) and 1 Rb at 3.50 Å. S3 has 1 V at 2.20 Å, 2 Cu at 2.31 Å and 2 Rb at 3.54 and 3.72 Å. The shortest Cu–Cu distance is 3.76 Å.", "Formation energy: −1.012 eV per atom, from bcc Rb (space group Im-3m), fcc Cu (space group Fm-3m), bcc V (space group Im-3m, antiferromagnetic in LAK, unlike the real metal) and orthorhombic S₈ (space group Fddd).", "Magnetism: no moments survive from a start with parallel spins.", "Band gap (LAK): 1.32 eV, indirect, from the zone-boundary point k = (0, 0.5, 0.5) to Γ. The least direct gap is 1.44 eV, at the zone-boundary point k = (0, 0.5, 0.5). Here k is in the reciprocal axes of the conventional cell."]}, "run_times": {"this_calculation": ["VASP, LAK single point, 2 runs (16 atoms): 6.4 min (20 k-points, spin-polarised, light settings) and 12 min (48 k-points) on 4 vCPUs (AMD EPYC).", "The learned potential PET-OMat, finite-difference Hessian to precondition DFT's relaxation (16 atoms): 12 s on 4 vCPUs (AMD EPYC).", "VASP, LAK relaxation (16 atoms, 20 k-points, 7 steps): 9.0 min on 16 vCPUs (AMD EPYC).", "VASP, LAK single point with band energies (16 atoms, 24 k-points, bands at 97 k-points): 11 min on 16 vCPUs (AMD EPYC).", "Together these used 6.6 vCPU-hours."]}}